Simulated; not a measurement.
{"formula": "La2Rh2PtSi3", "space_group": "Amm2", "property": "relaxed structure and formation energy", "method": {"name": "r²SCAN", "program": "dft", "known_error": "On alloys and other crystals with few anions or none in our tests, it missed measured formation enthalpies by 0.05 eV per atom and volumes by 1.5% on average. Its competing phases and elements may have used one too. Put on one zero, their energies agreed within 0.13 meV per atom in nine of ten, but about one magnetic run in fifty ended in another state."}, "notes": ["A learned potential took the relaxation's first steps, and DFT finished it. No distortion of lower symmetry was looked for, except any that an order of spins or orbitals brings, so the crystal may be unstable against one.", "The values with spin–orbit coupling rest on a further run, with no atom moved. All the others leave it out.", "The hull is built from a list of measured and predicted phases of these elements, in the same method. Most of those were relaxed by a learned potential and then loosely by DFT, which in a few left the potential's cell as it was.", "In our tests the cohesive energies of 22 transition metals missed by 0.4 eV per atom on average, and a compound carries its elements' errors in proportion.", "The states at the Fermi level are averaged over about 0.1 eV.", "A label such as La1 counts that element's sites, in the structure's order.", "The formation energy is relative to double hcp La, fcc Rh, fcc Pt and diamond Si.", "Our list of phases has no other structure of this formula, so none was compared."], "structure": {"cell": {"a": 4.166, "b": 4.196, "c": 17.469}, "sites": [["La", "2a", 0, 0, 0], ["La", "2b", 0.5, 0, 0.2059], ["Rh", "2a", 0, 0, 0.3541], ["Rh", "2b", 0.5, 0, 0.8542], ["Pt", "2a", 0, 0, 0.642], ["Si", "2a", 0, 0, 0.7832], ["Si", "2b", 0.5, 0, 0.4242], ["Si", "2b", 0.5, 0, 0.5655]], "relaxed_in": "r²SCAN", "before_relaxation": {"source": "a guess, made by putting other elements into another crystal's structure, and relaxing or resizing it with learned potentials", "space_group": "Amm2", "cell": {"a": 4.187, "b": 4.152, "c": 17.526}, "sites": [["La", "2a", 0, 0, 0], ["La", "2b", 0.5, 0, 0.206], ["Rh", "2a", 0, 0, 0.3545], ["Rh", "2b", 0.5, 0, 0.8537], ["Pt", "2a", 0, 0, 0.6402], ["Si", "2a", 0, 0, 0.7823], ["Si", "2b", 0.5, 0, 0.4228], ["Si", "2b", 0.5, 0, 0.5665]]}}, "values": {"formation_energy_eV_per_atom": -1.186, "energy_above_hull_meV_per_atom": 0, "cohesive_energy_eV_per_atom": 5.99, "band_gap_eV": 0.0, "states_at_fermi_level_per_eV_per_atom": 0.42, "unenhanced_sommerfeld_coefficient_mJ_per_K2_per_mol_of_atoms": 1.0, "density_g_per_cm3": 8.3, "volume_Å3_per_atom": 19.09, "magnetic_order": "none", "formation_energy_with_spin_orbit_eV_per_atom": -1.183, "band_gap_with_spin_orbit_eV": 0.0, "states_at_fermi_level_with_spin_orbit_per_eV_per_atom": 0.41, "dimensions_of_bonding": 3, "is_polar": true, "nearest_neighbours_Å": {"Rh–Si": 2.42, "Pt–Si": 2.47, "Si–Si": 2.47, "La–Pt": 3.16, "La–Si": 3.17}, "neighbours": {"La1": "8 Si (4 at 3.17 and 4 at 3.24 Å), 2 Pt at 3.25 Å and 4 Rh (2 at 3.29 and 2 at 3.30 Å) [1 more Si at 3.79 Å]", "La2": "4 Pt at 3.16 Å, 6 Si (2 at 3.23 and 4 at 3.25 Å) and 4 Rh (2 at 3.32 and 2 at 3.33 Å) [1 more Si at 3.81 Å]", "Rh1 and Rh2": "4 Si at 2.42 to 2.44 Å, 4 Rh at 2.96 Å and 4 La at 3.29 to 3.33 Å", "Pt": "3 Si (1 at 2.47 and 2 at 2.48 Å) and 6 La (4 at 3.16 and 2 at 3.25 Å)", "Si1": "4 Rh (2 at 2.42 and 2 at 2.44 Å), 1 Pt at 2.47 Å and 4 La at 3.25 Å [1 more La at 3.79 Å]", "Si2": "4 Rh (2 at 2.42 and 2 at 2.43 Å), 1 Si at 2.47 Å and 4 La at 3.24 Å [1 more La at 3.81 Å]", "Si3": "1 Si at 2.47 Å, 2 Pt at 2.48 Å and 6 La (4 at 3.17 and 2 at 3.23 Å)"}, "lowest_mixture_of_other_formulas": [{"formula": "LaRh2Si2", "space_group": "I4/mmm", "share_of_atoms": 0.625, "formation_energy_eV_per_atom": -1.129, "structure_is_from": "the Materials Project"}, {"formula": "LaPtSi", "space_group": "I4_1md", "share_of_atoms": 0.375, "formation_energy_eV_per_atom": -1.249, "structure_is_from": "the Materials Project"}], "energy_above_that_mixture_meV_per_atom": -12}, "notes_on_the_results": {"notes": ["The relaxed crystal is itself among the listed phases, one built by analogy with a form of Nd₂Rh₂CuSi₃.", "No lower state came from starting with parallel or opposed spins."]}, "run_times": {"relaxation_and_ground_state": ["The learned potential PET-MAD, first guess at the structure, which DFT may not use (8 atoms): 11 s on 4 vCPUs (Intel Xeon).", "r²SCAN single point, 9 runs (8 atoms): from 12 s (200 k-points, light settings) to 46 s (200 k-points, spin-polarised, light settings) on 4 vCPUs (AMD EPYC), summing to 3.6 min.", "r²SCAN single point, 4 runs (16 atoms, spin-polarised, light settings): from 24 s (100 k-points) to 49 s (144 k-points) on 16 vCPUs (AMD EPYC), summing to 2.4 min.", "r²SCAN relaxation, 2 runs (8 atoms): 13 s (270 k-points, 6 steps) and 23 s (576 k-points, 4 steps) on 16 vCPUs (AMD EPYC).", "r²SCAN single point with band energies (8 atoms, 320 k-points, bands at 254 k-points): 17 s on 16 vCPUs (AMD EPYC).", "r²SCAN single point with density of states (8 atoms, 189 k-points, 1,512-point k-mesh for the density of states): 13 s on 16 vCPUs (AMD EPYC).", "r²SCAN+SOC single point with density of states (8 atoms, 189 k-points, 1,512-point k-mesh for the density of states): 70 s on 16 vCPUs (AMD EPYC).", "Together these used 90 vCPU-minutes."]}}